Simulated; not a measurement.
{"formula": "Y2Pd4Zn5", "space_group": "Fmmm", "property": "plasma frequency and Fermi velocity", "method": {"name": "r²SCAN", "program": "The DFT code and BoltzTraP2 26.3.1", "known_error": "In our tests on 28 metals, its plasma frequencies missed the measured ones by 13% in the median and were mostly too high, most of all in the magnets Fe and FeSn, at 1.7 and 2.6 times the measured."}, "notes": ["BoltzTraP2 interpolated the bands from 3449 irreducible k-points. The sums over the Fermi surface are at 300 K, without spin–orbit coupling. The plasma frequency is Drude's, unscreened. All electrons are taken to have one mean free path λ, which isn't calculated. Correlations that make electrons heavier are left out."], "values": {"plasma_frequency_eV": 3.73, "rms_fermi_velocity_1e5_m_per_s": 4.51, "resistivity_times_mean_free_path_1e-16_ohm_m2": 18.1, "lowest_plasma_frequency_eV": 3.05, "highest_plasma_frequency_eV": 4.49, "resistivity_times_mean_free_path_along_best_axis_1e-16_ohm_m2": 13.5, "resistivity_times_mean_free_path_along_worst_axis_1e-16_ohm_m2": 24.2}, "structure": {"cell": {"a": 5.225, "b": 9.024, "c": 16.61}, "sites": [["Y", "8i", 0, 0, 0.3562], ["Pd", "16m", 0, 0.162, 0.1274], ["Zn", "4a", 0, 0, 0], ["Zn", "8e", 0.25, 0.25, 0], ["Zn", "8f", 0.25, 0.25, 0.25]], "relaxed_in": "r²SCAN", "starting_structure": "a calculated one from the Alexandria database"}, "ground_state": {"method": "r²SCAN", "program": "dft", "energy_above_hull_meV_per_atom": 54, "magnetic_order": "none"}, "notes_on_the_results": {"notes": ["The plasma frequency is 4.49 eV along c, 3.51 along b and 3.05 along a, with a root mean square of 3.73. On their own k-mesh, these sums have 0.47 states per eV and atom at the Fermi level.", "The resistivity times λ is 13.5 × 10⁻¹⁶ Ω m² along c, 19.8 along b and 24.2 along a, with a harmonic mean of 18.1."]}, "run_times": {"this_property": ["r²SCAN single point with band energies, 11 runs (11 atoms, 256 k-points): from 9 s (bands at 72 k-points) to 56 s (bands at 1,150 k-points) on 16 vCPUs, summing to 4.9 min.", "BoltzTraP2, band interpolation and Boltzmann transport, 4 runs (11 atoms, 6 bands): from 5 s (72 irreducible k-points) to 14 s (1,263 irreducible k-points) on 4 vCPUs (AMD EPYC), summing to 34 s.", "BoltzTraP2, band interpolation and Boltzmann transport (11 atoms, 6 bands, 3,449 irreducible k-points): 40 s on 32 vCPUs (AMD EPYC).", "Together these used 1.7 vCPU-hours."]}}